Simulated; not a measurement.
{"step": "SiH3CH3* → CH3* + SiH3*", "covered_by": "Si*, 14 in the cell, or 13.4 a nm²", "face": "δ-Ni₂Si(100)", "about": "Part of a network of reactions for the thermal atomic layer deposition of Ni2Si on itself. The slab was cut from the crystal at rev-vdW-DF2's lattice (a = 5.016, b = 3.715, c = 7.040 Å), and is 6.9 Å thick, with its lowest 44% of atoms held and Ni outermost. In rev-vdW-DF2 it had the lowest surface energy, by only 1 to 3%, of 57 endings of 9 low-index faces that aren't polar, each in its smallest cell, at chemical potentials midway between those of the film's equilibria with its two neighbouring solids. In rev-vdW-DF2's tests of this slab with Cl, CO and an adatom, a finer k-mesh than the energies' moved an energy of adsorption by up to 0.007 eV (0.5%), a wider cell (where the site was the same) by 0.009 eV (0.7%), and more held layers by 0.07 eV (5.0%), where the percentages are of those energies' mean size. The film is taken to be this form of the crystal, though it may grow in another, or be amorphous.", "method": "Plane-wave PAW DFT in our DFT code. rev-vdW-DF2 made the structures and vibrations, from starts that learned potentials proposed, and r²SCAN+rVV10, optB88-vdW and RPBE are single points on those structures. optB88-vdW is close kin to rev-vdW-DF2, so their agreement shows little. RPBE has no dispersion, so it binds large fragments too weakly, to the slab and to each other. A star marks what is adsorbed. Energies are electronic, with no zero-point energy unless they say so. PET-MAD ran with D3 dispersion. The slab is Ni48Si24, with its lowest 32 atoms held, in a cell of 1.05 nm² by 27.5 Å, with a dipole correction. Its k-mesh is 2×2 shifted for structures and 3×3 for energies, which are extrapolated from a Gaussian smearing of 0.2 eV. Each energy had a search for lower electronic states. rev-vdW-DF2's also tested for a magnet, and the other methods have spin only where it found one. In a bond or a structure the slab's atoms are marked (s) and the layer's (l), and z is from the slab's highest atom under the layer alone. Atoms count as bonded within 1.22 times the sum of their covalent radii plus 0.1 Å, and hollows of different stacking aren't told apart. Wavenumbers are with the slab held still, so by the reduced mass the stretch of a bond to one of its atoms is too low, by up to about half where that atom is much the lighter. The layer is held still too, so the stretch of a heavy atom's bond to one of its light atoms can be several times too low. The layer serves as the surface. Its atoms stay near their places in the lowest arrangement found in which all touch the slab, and none of the slab's moves by over about 1.8 Å. Each energy is taken against that layer alone. Whatever the equation names is added to the whole layer. Whether such a layer would form, or last at a process's temperature, isn't tested here. Each reactant and product is at its lowest found, in a cell of its own with the whole layer. But SiH3CH3* was sought by landing the free molecule, so a lower form may lie behind a barrier. A path may pass through such a form, and the values still count from the given one.", "the_layer_alone_in_rev-vdW-DF2": {"copies_by_their_bonds": {"Si to 2 Ni": 4, "Si to 3 Ni and 2 Si": 4, "Si to 2 Ni and 1 Si": 2, "Si to 3 Ni and 1 Si": 2, "Si to 1 Ni": 2}, "contacts_of_bonding_length_between_copies": {"Si–Si": 18}}, "search": "The learned potential PET-MAD began 18 scans and 40 guesses with the bonds half made, and refined the lowest. DFT tried 1 of its lowest paths, and a lower one may exist. Moves between sites are taken to be faster than the step.", "known_errors": ["Against 15 barriers of small molecules on Ru, Rh, Ir and NiAl, derived from measurements (three are those of functionals that match molecular beams, one of them RPBE), the mean absolute error was 0.41 eV (46% of the mean size) in rev-vdW-DF2, 0.50 (55%) in r²SCAN+rVV10, 0.35 (39%) in optB88-vdW and 0.16 (18%) in RPBE. On average rev-vdW-DF2 put the 7 from the gas 0.56 eV (77%) too low, the 5 splittings on the surface 0.29 eV (31%) too low and the 3 recombinations 0.28 eV (22%) too high. In rev-vdW-DF2, 29 differences between them of over 0.2 eV (0.87 on average) were 58% off, and 86% had the right sign. So rev-vdW-DF2 missed our pass mark (0.2 eV and 25%, with differences under 50% off and 85% right in sign). RPBE met it. Trends between faces are barely tested. No measured case had a halogen, a precursor or a large ligand, or was on Mo or a silicide.", "That check is of clean faces. Among spectators only two values were checked, water's binding among O on Ru and CO's barrier to burning among O on Rh (with 0.44 of a layer, against the measured 0.5), and the mean absolute error was 0.18 eV (20% of the mean size) in rev-vdW-DF2, 0.33 (37%) in r²SCAN+rVV10, 0.18 (21%) in optB88-vdW and 0.27 (30%) in RPBE. These are too few for a pass.", "A lower arrangement may exist. A fragment that is no step's reactant has seldom had such a start.", "Of 161 random states and tops on covered faces, a search twice as long from another seed found one lower by over 0.1 eV for 29 (18%), by 1.12 eV at most, and only a higher one for 25. It found one for 1 of the 2 that had none.", "In 14 random cases with no spin in the narrower cells, VASP's r²SCAN+rVV10 gave the saddles' heights over their two ends within 0.008 eV of this program's on average (1.0% of their mean size), and 0.04 eV at worst."], "outcome": "The top is a saddle that was converged on DFT's forces, with a negative curvature along its mode. DFT relaxations from its two sides gave the structures before and after it. Those could stop at 0.05 eV/Å, so either may be a shelf and no true minimum.", "top_above_the_reactants_eV": {"covered": {"rev-vdW-DF2": 1.5, "r²SCAN+rVV10": 1.3, "optB88-vdW": 1.67, "RPBE": 1.69, "range": "0.39 eV, 25% of their mean size (0.37 eV without RPBE)"}, "clean": {"rev-vdW-DF2": 0.93, "r²SCAN+rVV10": 0.93, "optB88-vdW": 0.99, "RPBE": 1.12}}, "top_above_the_free_molecule_eV": {"covered": {"rev-vdW-DF2": 1.11, "r²SCAN+rVV10": 0.91, "optB88-vdW": 1.22, "RPBE": 1.89, "range": "0.98 eV, 76% of their mean size (0.31 eV without RPBE)", "signs": "agree"}, "clean": {"rev-vdW-DF2": -0.87, "r²SCAN+rVV10": -1.17, "optB88-vdW": -0.67, "RPBE": 0.07}}, "top_above_the_products_eV": {"covered": {"rev-vdW-DF2": 2.8, "r²SCAN+rVV10": 3.15, "optB88-vdW": 2.84, "RPBE": 3.03, "range": "0.35 eV, 12% of their mean size (0.35 eV without RPBE)"}, "clean": {"rev-vdW-DF2": 0.97, "r²SCAN+rVV10": 1.09, "optB88-vdW": 0.9, "RPBE": 0.96}}, "reaction_energy_eV": {"covered": {"rev-vdW-DF2": -1.29, "r²SCAN+rVV10": -1.85, "optB88-vdW": -1.17, "RPBE": -1.34, "range": "0.68 eV, 48% of their mean size (0.68 eV without RPBE)", "signs": "agree"}, "clean": {"rev-vdW-DF2": -0.04, "r²SCAN+rVV10": -0.16, "optB88-vdW": 0.1, "RPBE": 0.16}}, "rise_of_the_top_from_the_clean_face_eV": {"rev-vdW-DF2": 1.98, "r²SCAN+rVV10": 2.08, "optB88-vdW": 1.89, "RPBE": 1.82, "range": "0.26 eV, 13% of their mean size (0.19 eV without RPBE)", "signs": "agree"}, "rates": {"about": "By transition-state theory, at kT/h over the highest in free energy of the top and the two sides, with no tunnelling, diffusion or count of equivalent paths. Where two fragments meet, a constant is per site, and is to be multiplied by both coverages. The adsorbate's atoms vibrate harmonically on a rigid slab, with imaginary modes and those under 50 cm⁻¹ raised to that, which understates the entropy of what is loosely bound. They leave out the layer's own vibrations and the entropy of its arrangements.", "°C": [200, 300, 400], "forward": {"rev-vdW-DF2_zero_point_change_to_the_top_eV": -0.04, "rev-vdW-DF2_prefactor_over_the_top_at_300_°C_per_s": "2.3e+11", "log10_rate_constant_per_s": {"rev-vdW-DF2": [-4.2, -1.5, 0.5], "r²SCAN+rVV10": [-2.0, 0.3, 2.0], "optB88-vdW": [-6.0, -3.0, -0.8], "RPBE": [-6.2, -3.1, -1.0], "range": [4.2, 3.4, 3.0], "range_without_RPBE": [4.0, 3.3, 2.8]}}, "backward": {"rev-vdW-DF2_zero_point_change_to_the_top_eV": -0.03, "rev-vdW-DF2_prefactor_over_the_top_at_300_°C_per_s": "2.4e+12", "log10_rate_constant_per_s": {"rev-vdW-DF2": [-17.1, -12.0, -8.3], "r²SCAN+rVV10": [-20.9, -15.1, -11.0], "optB88-vdW": [-17.6, -12.4, -8.7], "RPBE": [-19.6, -14.0, -10.1], "range": [3.8, 3.1, 2.7], "range_without_RPBE": [3.8, 3.1, 2.7]}}, "from_the_gas": {"about": "Of an ideal gas that is trapped at every collision, and then either leaves or takes this step, on 15 sites a nm².", "collisions_per_site_and_s_at_10_Pa": [12000.0, 11000.0, 10000.0], "log10_chance_per_collision": {"rev-vdW-DF2": [-15.3, -13.1, -11.5], "r²SCAN+rVV10": [-13.2, -11.4, -10.0], "optB88-vdW": [-16.4, -14.0, -12.3], "RPBE": [-23.5, -19.9, -17.3], "range": [10.3, 8.5, 7.3], "range_without_RPBE": [3.2, 2.6, 2.3]}}}, "in_rev-vdW-DF2": {"apart": {"SiH3CH3*": "no bond to the slab", "CH3*": "C to 1 Si", "SiH3*": "Si to 1 Si"}, "along_the_path": {"before": {"eV_against_the_top_on_the_structures_mesh": -1.5, "parting_C1–Si5_Å": 1.88, "bonded": "no bond to the slab"}, "top": {"eV_against_the_top_on_the_structures_mesh": 0.0, "parting_C1–Si5_Å": 2.21, "bonded": "C to 1 Si; Si to 1 Si"}, "after": {"eV_against_the_top_on_the_structures_mesh": -1.5, "parting_C1–Si5_Å": 3.21, "bonded": "C to 1 Si; Si to 1 Si"}}, "at_the_top": {"bonds_to_the_slab_Å": {"C1–Si(l)": [2.1], "Si5–Si(l)": [2.71]}, "own_bonds_Å": {"C1–H2": 1.11, "C1–H3": 1.1, "C1–H4": 1.1, "C1–Si5": 2.21, "Si5–H6": 1.5, "Si5–H7": 1.49, "Si5–H8": 1.49}, "bader_charge_e": -0.16, "bader_charges_e": {"C1": -0.8, "H2": 0.1, "H3": 0.06, "H4": 0.07, "Si5": 2.35, "H6": -0.63, "H7": -0.65, "H8": -0.64}, "work_function_eV": {"the_layer_alone": 4.92, "with_it": 4.16}, "wavenumbers_cm-1": "386i 45 93 115 168 205 297 348 489 579 628 728 785 887 976 1205 1356 1375 2054 2132 2160 2879 2939 3029", "structure_Å": "C1 0.00 0.00 3.39; H2 -0.62 -0.88 3.14; H3 0.48 -0.30 4.34; H4 -0.70 0.83 3.53; Si5 1.80 1.27 3.29; H6 2.11 2.40 2.36; H7 1.25 1.92 4.51; H8 2.95 0.40 3.69; Si(l) 0.71 -0.40 1.45"}}, "notes": ["SiH3CH3* is bound differently on the clean face (Si to 2 Ni; H to 1 Ni (×2)), so the two faces' values are of unlike states.", "SiH3CH3* is taken as it lands from the gas, with no full bond from its Si to the slab. A form with one may be much lower, and may be the one in which it lands on another face.", "On the clean face, the C–Si distance is already 2.64 Å in the minimum before the saddle, which is past what counts as a bond. ", "The two faces' tops are bound in unlike ways, so their difference includes a change of path.", "In RPBE the reactant lies above the free molecule at this structure, so barriers and rates from that state mean little there."], "doubts": ["Some of these results are doubtful; see the notes after them."], "notes_on_the_results": {"doubts": ["On PET-MAD 7 of 40 starts of SiH3CH3* on the clean face broke up, so it may split as it lands. Its state is only the lowest that stayed whole.", "CH3* moves an atom of the slab or the layer by 0.83 Å, so it doesn't simply lie on the face as that was cut.", "SiH3* moves an atom of the slab or the layer by 0.84 Å, so it doesn't simply lie on the face as that was cut.", "The top moves an atom of the slab or the layer by 0.84 Å, so it doesn't simply lie on the face as that was cut."]}, "run_times": ["a search for a fragment's layers with the learned potential PET-MAD (97 atoms): 3,870 s on 16 vCPUs (AMD EPYC).", "anneals by molecular dynamics, and relaxations with a learned potential, and not DFT (86 atoms): 100 s on one shared H100.", "relaxations with a learned potential, and not DFT (86 atoms): 1 s on one shared H100.", "rev-vdW-DF2 relaxation of a slab in our DFT code, 5 runs (86 atoms): 56 to 279 s each on 16 vCPUs (AMD EPYC, Intel Xeon).", "rev-vdW-DF2 single point on a slab in our DFT code, with a search for lower electronic states, 4 runs (86 to 94 atoms): 29 to 681 s each on 16 vCPUs (AMD EPYC, Intel Xeon).", "a search for a fragment's poses with the learned potential PET-MAD (94 atoms): 288 s on 16 vCPUs (AMD EPYC).", "a search for a step's saddles with the learned potential PET-MAD (94 atoms): 2,119 s on 16 vCPUs (Intel Xeon).", "rev-vdW-DF2 search for a saddle and its ends in our DFT code, with the learned potential PET-MAD choosing the steps (94 atoms): 686 s on 16 vCPUs (AMD EPYC).", "r²SCAN+rVV10 single point on a slab in our DFT code, with a search for lower electronic states, 2 runs (86 to 94 atoms): 138 to 289 s each on 16 vCPUs (AMD EPYC).", "optB88-vdW single point on a slab in our DFT code, with a search for lower electronic states, 2 runs (86 to 94 atoms): 109 to 129 s each on 16 vCPUs (Intel Xeon).", "RPBE single point on a slab in our DFT code, with a search for lower electronic states, 2 runs (86 to 94 atoms): 52 to 68 s each on 16 vCPUs (AMD EPYC, Intel Xeon).", "rev-vdW-DF2 force constants of an adsorbate by finite differences in our DFT code, 2 runs (94 atoms): 548 to 948 s each on 16 vCPUs (Intel Xeon)."]}